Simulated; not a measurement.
{"material": "HfO2 with Nd on 18.8% of the cation sites and compensating vacancies on 4.69% of the O sites, stress-free", "wanted": "its permittivity, stiffness and piezoelectric constants", "series": ["HfO2 with 6 X on cation sites and 3 anion vacancies, in a cell of 32 formula units, stress-free: the element X changes", "HfO2 with 2n Nd on cation sites and n anion vacancies, in a cell of 32 formula units, stress-free: the number n changes", "Fluorite oxides with 6 Nd on cation sites and 3 anion vacancies, in a cell of 32 formula units, stress-free: the host changes"], "method": "Plane-wave PAW DFT in our DFT code, at 0 K, in a neutral periodic cell of 32 formula units, Hf26Nd6O61, with a smooth cutoff centred at 570 eV (510 in HSE06). Structures were searched with the learned potential PET-MAD, and relaxed on the forces of r²SCAN+rVV10. The cations are in one fixed quasi-random arrangement. Vacancies and guest anions are on the lowest sites that a search of each stress-free phase found. The search for the tetragonal phase leans against forms in which Hf and Zr lose their eighth bond, so such a form can lie lower. The cell's edges are relaxed and its angles held, but for the monoclinic one. The 4f shell of Nd is held in the core. Values in r²SCAN, PBEsol, LDA and HSE06 are each relaxed again in that functional, on its own lattice. Gaps are between the last filled and the first empty level on four k-points that include Γ, after a search for lower electronic states. Optical permittivities and Born charges are by perturbation theory, on k-points that our DFT code refines. The ions' harmonic response, the stiffness and the Berry phases are by finite differences on the k-point (¼, ¼, ¼), and in HSE06 on those four points.", "definitions": "Permittivities are relative and at fixed strain, stiffnesses are at fixed field, and piezoelectric constants are the proper ones. All are those of one domain, with no part from moving walls, hopping defects or a change of phase. Axes 1, 2 and 3 are x, y and z, which lie along or near each cell's a, b and c. In the polar phase a is the long axis, and c points along the polarisation as counted from the fluorite structure. The tetragonal phase has a cell like the fluorite's, and its fourfold axis is that of its largest shift, which is usually a. d33f is along c, with the plane across it clamped. A mean is a third of the trace. The effective polar frequency is that at which one vibration with all the Born charges' strength would give the ions' part of the permittivity. The shifts are means along axis 3, for a field or a strain along it, and linearity is tested only there. Coordinations are Hoppe's effective ones.", "known_errors": ["Mean errors of r²SCAN+rVV10 against measurements at room temperature, with marks that were set beforehand: monoclinic and polar fluorites' static permittivity, 17% on 4 values (mark 25%); bulk yttria-stabilised zirconia's static permittivity, 21% on 4 values (mark 20%) and 44% on 1 change with doping, which misses; doped tetragonal and cubic films' static permittivity, 41% on 6 values (mark 25%), which misses; yttria-stabilised zirconia's optical permittivity, 9% on 1 value (mark 10%).", "For HfO2 and its alloys alone, the sizes were off by these amounts: static permittivity −31 to +145% (8 values).", "For ZrO2 and its alloys alone, the sizes were off by these amounts: static permittivity −11 to +27% (6 values); optical permittivity +9% (1 value).", "Laboratories differ by up to about half on these permittivities. Stiffnesses, piezoelectric constants, strained films and uncompensated vacancies weren't checked against measurements.", "Against denser k-meshes, in one or two doped cells, the semilocal permittivities, stiffnesses and e33 moved by 0.2% at most, and the shears' e by under 2%, but the one k-point splits tetragonal HfO2's two equal principal values by up to 6%.", "In 16 polar cells VASP, along our DFT code's patterns of shifts, differed on average by 2.9% in the ions' part of ε33, 3.7% in e33 and 0.6% in C33.", "In 3 doped hafnias, the standard deviation between two or three quasi-random arrangements was 0 to 2% in the monoclinic phase's mean static permittivity, 1 to 5% in the polar one's, 18 to 39% in the tetragonal one's and 7 to 43% in e33.", "In 5 doped zirconias, the standard deviation between two or three quasi-random arrangements was 0 to 1% in the monoclinic phase's mean static permittivity, 1 to 10% in the polar one's, 2 to 7% in the tetragonal one's and 3 to 32% in e33."], "doubts": ["Some of these results are doubtful; see the notes after them."], "phases": {"polar orthorhombic (Pca2₁)": {"mean_static_permittivity": {"r²SCAN+rVV10": 22.9, "r²SCAN": 23.9, "PBEsol": 24.5, "LDA": 22.9, "HSE06": 23.2}, "static_permittivity_11_22_33": {"r²SCAN+rVV10": [21.5, 23.4, 23.6], "r²SCAN": [22.3, 24.6, 24.8], "PBEsol": [22.8, 25.3, 25.3], "LDA": [21.5, 23.6, 23.5], "HSE06": [21.4, 23.8, 24.4]}, "mean_optical_permittivity": {"r²SCAN+rVV10": 4.6, "r²SCAN": 4.58, "PBEsol": 4.99, "LDA": 5.01, "HSE06": 4.29}, "e33_C_per_m2": {"r²SCAN+rVV10": -0.81, "r²SCAN": -0.73, "PBEsol": -0.76, "LDA": -0.83, "HSE06": -0.73}, "e31_C_per_m2": {"r²SCAN+rVV10": -0.82, "r²SCAN": -1.05, "PBEsol": -0.79, "LDA": -0.57, "HSE06": -1.1}, "e32_C_per_m2": {"r²SCAN+rVV10": -0.61, "r²SCAN": -0.65, "PBEsol": -0.58, "LDA": -0.49, "HSE06": -0.64}, "e15_C_per_m2": {"r²SCAN+rVV10": 0.12, "r²SCAN": 0.09, "PBEsol": 0.12, "LDA": 0.15, "HSE06": 0.06}, "e24_C_per_m2": {"r²SCAN+rVV10": 0.43, "r²SCAN": 0.4, "PBEsol": 0.45, "LDA": 0.5, "HSE06": 0.33}, "d33_pm_per_V": {"r²SCAN+rVV10": -1.6, "r²SCAN": -1.1, "PBEsol": -1.5, "LDA": -2.0, "HSE06": -1.1}, "d31_pm_per_V": {"r²SCAN+rVV10": -1.6, "r²SCAN": -2.5, "PBEsol": -1.6, "LDA": -0.7, "HSE06": -2.8}, "d32_pm_per_V": {"r²SCAN+rVV10": -0.5, "r²SCAN": -0.6, "PBEsol": -0.5, "LDA": -0.3, "HSE06": -0.5}, "d15_pm_per_V": {"r²SCAN+rVV10": 1.7, "r²SCAN": 1.4, "PBEsol": 1.9, "LDA": 2.0, "HSE06": 0.9}, "d24_pm_per_V": {"r²SCAN+rVV10": 5.3, "r²SCAN": 5.1, "PBEsol": 6.0, "LDA": 6.3, "HSE06": 4.1}, "d33f_pm_per_V": {"r²SCAN+rVV10": -2.32, "r²SCAN": -2.1, "PBEsol": -2.25, "LDA": -2.33, "HSE06": -2.05}, "C11_C22_C33_GPa": {"r²SCAN+rVV10": [354, 366, 363], "r²SCAN": [338, 360, 360], "PBEsol": [342, 352, 351], "LDA": [372, 374, 371], "HSE06": [336, 364, 365]}, "C23_C13_C12_GPa": {"r²SCAN+rVV10": [136, 121, 137], "r²SCAN": [131, 113, 128], "PBEsol": [131, 118, 131], "LDA": [144, 133, 147], "HSE06": [129, 109, 124]}, "C44_C55_C66_GPa": {"r²SCAN+rVV10": [78, 71, 91], "r²SCAN": [75, 67, 88], "PBEsol": [73, 66, 86], "LDA": [78, 73, 93], "HSE06": [77, 67, 87]}, "Hill_bulk_and_shear_moduli_GPa": {"r²SCAN+rVV10": [207, 92], "r²SCAN": [200, 89], "PBEsol": [200, 87], "LDA": [218, 93], "HSE06": [198, 91]}, "gap_eV": {"r²SCAN+rVV10": 4.04, "r²SCAN": 4.11, "PBEsol": 3.57, "LDA": 3.52, "HSE06": 5.19}, "lattice_constants_A": {"r²SCAN+rVV10": [5.268, 5.118, 5.164], "r²SCAN": [5.285, 5.13, 5.179], "PBEsol": [5.261, 5.114, 5.159], "LDA": [5.213, 5.072, 5.116], "HSE06": [5.283, 5.133, 5.179]}, "what_explains_them_in_r²SCAN+rVV10": {"volume_per_cation_site_A3": 34.81, "density_g_per_cm3": 9.663, "by_element": {"Nd": {"coordination": 6.9, "bond_A": 2.381, "bader_charge_e": 2.21, "mean_born_charge_e": 4.13, "shift_against_O_pm_per_MV_per_cm": 1.08, "shift_against_O_pm_per_percent_of_strain": -1.39}, "Hf": {"coordination": 6.5, "bond_A": 2.129, "bader_charge_e": 2.71, "mean_born_charge_e": 5.12, "shift_against_O_pm_per_MV_per_cm": 0.81, "shift_against_O_pm_per_percent_of_strain": -0.53}, "O": {"coordination": 3.3, "bond_A": 2.152, "bader_charge_e": -1.37, "mean_born_charge_e": -2.59}}, "largest_shear_stress_that_the_held_shape_leaves_GPa": 0.8, "anions'_mean_polar_shift_A": 0.198, "vacancies'_and_guest_anions'_sites": [{"what": "anion vacancy", "bonded_sites": ["Hf", "Nd", "Nd"], "nearest_dopant_A": 2.1, "nearest_vacancy_A": 5.9}, {"what": "anion vacancy", "bonded_sites": ["Hf", "Hf", "Hf"], "nearest_dopant_A": 3.5, "nearest_vacancy_A": 2.7}, {"what": "anion vacancy", "bonded_sites": ["Hf", "Hf", "Hf"], "nearest_dopant_A": 4.3, "nearest_vacancy_A": 2.7}], "effective_polar_frequency_per_cm": 278, "ions'_part_of_the_permittivity_33": {"linear": 19.1, "between fields of ±1 MV/cm": 19.1}, "with_the_ions_clamped": {"e33_C_per_m2": 0.4, "C33_GPa": 414}, "ions'_part_of_e33_C_per_m2": {"linear": -1.21, "between strains of ±0.5%": -1.21}}}, "tetragonal (P4₂/nmc)": {"mean_static_permittivity": {"r²SCAN+rVV10": 29.1, "r²SCAN": 28.4, "PBEsol": 31.7, "LDA": 28.2, "HSE06": 27.6}, "static_permittivity's_principal_values": {"r²SCAN+rVV10": [25.7, 27.6, 34.0], "r²SCAN": [25.3, 27.2, 32.7], "PBEsol": [27.4, 31.2, 36.7], "LDA": [24.2, 28.1, 32.3], "HSE06": [24.7, 26.7, 31.2]}, "mean_optical_permittivity": {"r²SCAN+rVV10": 4.64, "r²SCAN": 4.61, "PBEsol": 5.03, "LDA": 5.06, "HSE06": 4.33}, "Hill_bulk_and_shear_moduli_GPa": {"r²SCAN+rVV10": [177, 74]}, "gap_eV": {"r²SCAN+rVV10": 4.43, "r²SCAN": 4.48, "PBEsol": 3.93, "LDA": 3.82, "HSE06": 5.66}, "lattice_constants_A": {"r²SCAN+rVV10": [5.18, 5.147, 5.158], "r²SCAN": [5.197, 5.162, 5.173], "PBEsol": [5.169, 5.141, 5.152], "LDA": [5.11, 5.104, 5.103], "HSE06": [5.192, 5.162, 5.172]}, "share_of_Hf_and_Zr_with_eight_bonds_of_those_that_vacancies_allow": {"r²SCAN+rVV10": 0.31, "r²SCAN": 0.31, "PBEsol": 0.37, "LDA": 0.31, "HSE06": 0.31}, "note": "In r²SCAN+rVV10 it's nearer to the cubic phase than to the tetragonal one.", "what_explains_them_in_r²SCAN+rVV10": {"volume_per_cation_site_A3": 34.38, "density_g_per_cm3": 9.783, "by_element": {"Nd": {"coordination": 7.4, "bond_A": 2.405, "bader_charge_e": 2.22, "mean_born_charge_e": 4.12, "shift_against_O_pm_per_MV_per_cm": 1.0}, "Hf": {"coordination": 6.5, "bond_A": 2.132, "bader_charge_e": 2.72, "mean_born_charge_e": 5.21, "shift_against_O_pm_per_MV_per_cm": 1.01}, "O": {"coordination": 3.3, "bond_A": 2.159, "bader_charge_e": -1.38, "mean_born_charge_e": -2.63}}, "largest_shear_stress_that_the_held_shape_leaves_GPa": 0.7, "anions'_mean_tetragonal_shift_along_a_b_c_A": [0.04, 0.01, 0.07], "vacancies'_and_guest_anions'_sites": [{"what": "anion vacancy", "bonded_sites": ["Hf", "Hf", "Hf", "Nd"], "nearest_dopant_A": 2.2, "nearest_vacancy_A": 3.7}, {"what": "anion vacancy", "bonded_sites": ["Hf", "Hf", "Hf", "Hf"], "nearest_dopant_A": 4.3, "nearest_vacancy_A": 5.8}, {"what": "anion vacancy", "bonded_sites": ["Hf", "Hf", "Hf", "Nd"], "nearest_dopant_A": 2.2, "nearest_vacancy_A": 3.7}], "effective_polar_frequency_per_cm": 244, "ions'_part_of_the_permittivity_33": {"linear": 23.8, "between fields of ±1 MV/cm": 23.7}}}, "monoclinic (P2₁/c)": {"mean_static_permittivity": {"r²SCAN+rVV10": 18.5, "r²SCAN": 18.7, "PBEsol": 19.2, "LDA": 18.4, "HSE06": 17.9}, "static_permittivity's_principal_values": {"r²SCAN+rVV10": [16.3, 18.6, 20.6], "r²SCAN": [16.5, 18.9, 20.8], "PBEsol": [16.9, 19.3, 21.4], "LDA": [16.2, 18.5, 20.6], "HSE06": [15.9, 18.0, 19.9]}, "mean_optical_permittivity": {"r²SCAN+rVV10": 4.47, "r²SCAN": 4.43, "PBEsol": 4.81, "LDA": 4.85, "HSE06": 4.15}, "Hill_bulk_and_shear_moduli_GPa": {"r²SCAN+rVV10": [164, 79]}, "gap_eV": {"r²SCAN+rVV10": 4.44, "r²SCAN": 4.46, "PBEsol": 3.95, "LDA": 3.93, "HSE06": 5.52}, "lattice_constants_A": {"r²SCAN+rVV10": [5.321, 5.186, 5.241], "r²SCAN": [5.348, 5.209, 5.251], "PBEsol": [5.323, 5.193, 5.236], "LDA": [5.266, 5.144, 5.194], "HSE06": [5.353, 5.222, 5.25]}, "what_explains_them_in_r²SCAN+rVV10": {"angles_deg": [90.0, 90.0, 97.4], "volume_per_cation_site_A3": 35.85, "density_g_per_cm3": 9.382, "by_element": {"Nd": {"coordination": 6.5, "bond_A": 2.356, "bader_charge_e": 2.2, "mean_born_charge_e": 4.11, "shift_against_O_pm_per_MV_per_cm": 0.68}, "Hf": {"coordination": 6.3, "bond_A": 2.119, "bader_charge_e": 2.71, "mean_born_charge_e": 5.02, "shift_against_O_pm_per_MV_per_cm": 0.56}, "O": {"coordination": 3.2, "bond_A": 2.141, "bader_charge_e": -1.37, "mean_born_charge_e": -2.55}}, "largest_shear_stress_that_the_held_shape_leaves_GPa": 0.4, "vacancies'_and_guest_anions'_sites": [{"what": "anion vacancy", "bonded_sites": ["Hf", "Hf", "Nd"], "nearest_dopant_A": 2.1, "nearest_vacancy_A": 2.9}, {"what": "anion vacancy", "bonded_sites": ["Hf", "Hf", "Nd"], "nearest_dopant_A": 2.2, "nearest_vacancy_A": 2.9}, {"what": "anion vacancy", "bonded_sites": ["Hf", "Hf", "Nd"], "nearest_dopant_A": 2.2, "nearest_vacancy_A": 6.3}], "effective_polar_frequency_per_cm": 310, "ions'_part_of_the_permittivity_33": {"linear": 14.0, "between fields of ±1 MV/cm": 14.0}}}}, "changes": {"from": "HfO2, stress-free", "the polar phase's mean static permittivity": {"r²SCAN+rVV10": 2.0, "r²SCAN": 2.3, "PBEsol": 2.2, "LDA": 1.8, "HSE06": 2.4, "methods_agree_on_the_sign": "yes"}, "the polar phase's e33, in C/m²": {"r²SCAN+rVV10": 0.59, "r²SCAN": 0.54, "PBEsol": 0.58, "LDA": 0.64, "HSE06": 0.57, "methods_agree_on_the_sign": "yes"}, "the polar phase's d33 with its plane clamped, in pm/V": {"r²SCAN+rVV10": 1.1, "r²SCAN": 1.0, "PBEsol": 1.17, "LDA": 1.31, "HSE06": 1.06, "methods_agree_on_the_sign": "yes"}, "the tetragonal phase's mean static permittivity": {"r²SCAN+rVV10": -50.5, "r²SCAN": -93.7, "PBEsol": -53.7, "LDA": -28.0, "HSE06": -53.7, "methods_agree_on_the_sign": "yes"}, "the monoclinic phase's mean static permittivity": {"r²SCAN+rVV10": 1.2, "r²SCAN": 1.1, "PBEsol": 1.0, "LDA": 0.9, "HSE06": 0.9, "methods_agree_on_the_sign": "yes"}}, "r²SCAN+rVV10_structure_of_the_polar_phase": {"cell_A": [[10.537, 0.0, 0.0], [0.0, 10.236, 0.0], [0.0, 0.0, 10.328]], "fractional_positions": {"Nd": "0.9837 0.0050 0.0045; 0.7611 0.4826 0.7349; 0.4857 0.7701 0.7365; 0.5115 0.4925 0.4890; 0.5010 0.2436 0.2440; 0.2650 0.4948 0.7427", "Hf": "0.9850 0.9869 0.5154; 0.0173 0.7501 0.7575; 0.0176 0.7581 0.2546; 0.9817 0.4957 0.0012; 0.9980 0.4875 0.4980; 0.0196 0.2558 0.7549; 0.0140 0.2663 0.2512; 0.7645 0.9864 0.7524; 0.7661 0.9896 0.2656; 0.7382 0.7751 0.0206; 0.7438 0.7491 0.5036; 0.7687 0.4889 0.2472; 0.7317 0.2624 0.9993; 0.7632 0.2466 0.4835; 0.4817 0.9914 0.9929; 0.5005 0.9761 0.4753; 0.5112 0.7536 0.2367; 0.4845 0.4927 0.0040; 0.5085 0.2541 0.7693; 0.2391 0.9950 0.7579; 0.2597 0.9937 0.2568; 0.2291 0.7614 0.0063; 0.2333 0.7653 0.5018; 0.2643 0.5008 0.2476; 0.2308 0.2711 0.0110; 0.2396 0.2571 0.4844", "O": "0.8549 0.8413 0.8752; 0.8835 0.8470 0.6296; 0.8732 0.8610 0.3842; 0.8714 0.8553 0.1435; 0.9333 0.5880 0.8270; 0.8476 0.5925 0.5527; 0.9373 0.5926 0.3125; 0.8132 0.5966 0.0647; 0.8739 0.3370 0.8784; 0.8967 0.3439 0.6145; 0.8787 0.3652 0.3723; 0.8834 0.3645 0.1242; 0.9278 0.0868 0.8037; 0.8232 0.0843 0.5812; 0.9102 0.1137 0.3521; 0.8040 0.1125 0.1126; 0.6180 0.8828 0.8850; 0.6318 0.9111 0.6140; 0.6186 0.8605 0.3716; 0.6302 0.9076 0.1339; 0.6265 0.6428 0.6215; 0.6757 0.6347 0.3431; 0.5752 0.6647 0.0692; 0.6138 0.3869 0.8792; 0.6362 0.3199 0.6162; 0.6471 0.3676 0.3631; 0.6350 0.3988 0.1188; 0.6772 0.1460 0.8226; 0.6435 0.1056 0.3831; 0.5635 0.1599 0.0439; 0.3447 0.8739 0.8839; 0.3610 0.9166 0.6072; 0.3753 0.8577 0.3672; 0.3857 0.8645 0.1246; 0.4551 0.5810 0.8350; 0.3574 0.6406 0.5802; 0.4312 0.5940 0.3022; 0.3200 0.6037 0.0728; 0.3719 0.3443 0.8844; 0.3833 0.3047 0.6213; 0.3562 0.3729 0.3741; 0.3701 0.3724 0.1231; 0.4232 0.0835 0.8116; 0.3822 0.1109 0.4009; 0.3285 0.1075 0.1055; 0.1098 0.8898 0.8711; 0.1257 0.8774 0.6312; 0.1163 0.8997 0.3834; 0.1390 0.8921 0.1382; 0.1790 0.6661 0.8401; 0.0952 0.6390 0.5874; 0.1820 0.6640 0.3324; 0.0619 0.6663 0.0779; 0.1113 0.3874 0.8814; 0.1308 0.3720 0.6127; 0.1224 0.3925 0.3700; 0.1283 0.4105 0.1264; 0.1729 0.1520 0.8518; 0.1169 0.1225 0.5981; 0.1622 0.1536 0.3269; 0.0759 0.1763 0.0908"}}, "notes_on_the_results": {"doubts": ["In every method the polar cell lies 30 to 34% of the way from the pure phase to the tetragonal phase, so its piezoelectric constants can be far from an undistorted one's.", "In every method the tetragonal cell has distorted with the cell's own period, and only 31 to 37% of the Hf and Zr that could have eight bonds keep them. That can halve its permittivity."]}, "run_times": ["one phase's search with PET-MAD, and its r²SCAN+rVV10 relaxations in our DFT code, 6 runs (93 atoms): 1,980 to 7,577 s each on 8 vCPUs (AMD EPYC).", "r²SCAN+rVV10 relaxations and responses to fields and strains, for 3 phases, in our DFT code (93 atoms): 3,028 s on 16 vCPUs (AMD EPYC).", "the phases relaxed again in r²SCAN, in our DFT code, with steps from PET-MAD (93 atoms): 357 s on 8 vCPUs (AMD EPYC).", "r²SCAN relaxations and responses to fields and strains, for 3 phases, in our DFT code (93 atoms): 2,742 s on 16 vCPUs (AMD EPYC).", "the phases relaxed again in PBEsol, in our DFT code, with steps from PET-MAD (93 atoms): 250 s on 8 vCPUs (AMD EPYC).", "PBEsol relaxations and responses to fields and strains, for 3 phases, in our DFT code (93 atoms): 2,039 s on 16 vCPUs (AMD EPYC).", "the phases relaxed again in LDA, in our DFT code, with steps from PET-MAD (93 atoms): 284 s on 8 vCPUs (AMD EPYC).", "LDA relaxations and responses to fields and strains, for 3 phases, in our DFT code (93 atoms): 1,904 s on 16 vCPUs (AMD EPYC).", "HSE06 relaxations and responses to fields and strains, for 3 phases, in our DFT code (93 atoms): 509 s on one H200."]}